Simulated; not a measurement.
{"formula": "ZnNiCoF6", "space_group": "P-31c", "property": "relaxed structure and formation energy", "method": {"name": "r²SCAN+U (U = 2.4 eV on Ni and 2.3 eV on Co)", "program": "dft", "known_error": "On oxides and halides with a U in our tests, it missed measured formation enthalpies by 0.03 eV per atom and volumes by 1% on average. Its competing phases and elements may have used one too. Put on one zero, their energies agreed within 0.13 meV per atom in nine of ten, but about one magnetic run in fifty ended in another state."}, "notes": ["A learned potential took the relaxation's first steps, and DFT finished it. No distortion of lower symmetry was looked for, except any that an order of spins or orbitals brings, so the crystal may be unstable against one.", "The hull is built from a list of measured and predicted phases of these elements, in the same method. Most of those were relaxed by a learned potential and then loosely by DFT, which in a few left the potential's cell as it was.", "The energies of the metals with a U, and of O₂, F₂ and Cl₂, each have a shift that is fitted to measured formation enthalpies.", "In our tests on fluorides of Cr and Co, the method favoured the metal's higher valence by about 0.2 eV per metal atom, which bears on the energy above the hull.", "The formation energy is relative to hcp Zn, Ni's fitted energy, Co's fitted energy and F₂'s fitted energy.", "Our list of phases has no other structure of this formula, so none was compared.", "In our tests on five chlorides and bromides, the gap in r²SCAN with a U was up to 1.5 eV too narrow. We have tested no fluoride, whose gap may be several eV too narrow.", "r²SCAN+U can choose the wrong magnetic order, or give one to a crystal that really has none."], "caution": "Some of these results are doubtful; see the notes after them.", "values": {"formation_energy_eV_per_atom": -2.39, "energy_above_hull_meV_per_atom": 36, "band_gap_eV": 3.94, "gap_is_direct": false, "least_direct_gap_eV": 3.96, "density_g_per_cm3": 4.9, "volume_Å3_per_atom": 11.18, "magnetic_order": "ferrimagnetic", "kind_of_order_is_decided_in_this_method": true, "net_moment_μB_per_formula_unit": 1.0, "dimensions_of_bonding": 3, "is_polar": false, "nearest_neighbours_Å": {"Ni–F": 2.03, "Zn–F": 2.03, "Co–F": 2.04}, "neighbours": {"Zn": "6 F at 2.03 Å [ZnF₆ octahedron, angles 85 to 95°]", "Ni": "6 F at 2.03 Å [NiF₆ octahedron]", "Co": "6 F at 2.04 Å [CoF₆ octahedron, angles 85 to 95°]", "F": "1 Zn at 2.03 Å, 1 Ni at 2.03 Å and 1 Co at 2.04 Å"}, "shortest_distances_of_other_pairs_Å": {"Zn–Co": 2.98, "Zn–Ni": 3.69, "Ni–Co": 3.69}, "lowest_mixture_of_other_formulas": [{"formula": "CoF2", "space_group": "P4_2/mnm", "share_of_atoms": 0.333, "formation_energy_eV_per_atom": -2.363, "structure_is_from": "the Materials Project"}, {"formula": "NiF2", "space_group": "P4_2/mnm", "share_of_atoms": 0.333, "formation_energy_eV_per_atom": -2.309, "structure_is_from": "the Materials Project"}, {"formula": "ZnF2", "space_group": "P4_2/mnm", "share_of_atoms": 0.333, "formation_energy_eV_per_atom": -2.605, "structure_is_from": "the Materials Project"}], "energy_above_that_mixture_meV_per_atom": 36}, "structure": {"cell": {"a": 5.154, "c": 8.751}, "sites": [["Zn", "2c", "1/3", "2/3", 0.25], ["Ni", "2b", 0, 0, 0], ["Co", "2d", "2/3", "1/3", 0.25], ["F", "12i", -0.0026, 0.3284, 0.6273]], "relaxed_in": "r²SCAN+U (U = 2.4 eV on Ni and 2.3 eV on Co)", "before_relaxation": {"source": "a calculated one from the Alexandria database", "space_group": "P-31c", "cell": {"a": 5.216, "c": 8.903}, "sites": [["Zn", "2c", "1/3", "2/3", 0.25], ["Ni", "2b", 0, 0, 0], ["Co", "2d", "2/3", "1/3", 0.25], ["F", "12i", 0.0002, 0.3297, 0.6274]]}}, "notes_on_the_results": {"notes": ["Through its 6 F, Zn shares edges with 3 Co, and corners with 6 Ni. Through its 6 F, Ni shares corners with 6 Zn and 6 Co. Through its 6 F, Co shares edges with 3 Zn, and corners with 6 Ni.", "Occupations of the d shells' natural orbitals, out of 1 for each spin, with U = 2.3 eV on Co and 2.4 eV on Ni: Ni, majority 1.00 × 5 and minority 1.00 × 3, 0.09 × 2; Co, majority 1.00 × 5 and minority 1.00 × 2, 0.09 × 2, 0.03.", "The electrons with a U may settle in several states, and this is the lowest that a search found in this cell.", "The band gap runs from the top of the valence bands at Γ in the minority spin to the bottom of the conduction bands at Γ in the other. The least direct gap within one spin lies at Γ."]}, "run_times": {"relaxation_and_ground_state": ["The learned potential PET-OMat, first guess at the structure, which DFT may not use (18 atoms): 15 s on 4 vCPUs (AMD EPYC).", "r²SCAN+U single point, 11 runs (18 atoms, 48 k-points): from 8 s (light settings) to 20 s (spin-polarised, light settings) on 4 vCPUs (AMD EPYC), summing to 2.6 min.", "r²SCAN+U single point, 6 runs (spin-polarised): from 12 s to 18 s (both of those: 36 atoms, 24 k-points, light settings) on 16 vCPUs (AMD EPYC), summing to 86 s.", "r²SCAN+U search for the lowest filling of the orbitals, 2 runs (18 atoms, 18 k-points, spin-polarised, light settings): 15 to 53 s each on 4 vCPUs (AMD EPYC).", "r²SCAN+U relaxation (18 atoms, 48 k-points, spin-polarised, 6 steps): 11 s on 16 vCPUs (AMD EPYC).", "r²SCAN+U single point with band energies, 2 runs (18 atoms, 245 k-points, spin-polarised): 10 s (bands at 3 k-points) and 14 s (bands at 51 k-points) on 16 vCPUs (AMD EPYC).", "Together these used 48 vCPU-minutes."]}}